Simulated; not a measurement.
{"kind": "the pinning of a ferroelectric domain wall by a point defect", "material": "PbTiO₃", "phase": "the tetragonal perovskite (P4mm), whose non-polar parent is cubic", "condition": "on its own relaxed lattice", "wall": "head-to-tail 90° wall on (101)", "defect": "a proton bound to O, with a charge of +1", "site": "at (0.5, 0.5, 0) of the non-polar parent's cell", "method": "Plane-wave PAW DFT at 0 K, with no applied field and no zero-point energy, in our DFT code, whose builds are named with the runs below. The main method is r²SCAN+rVV10, on whose forces the structures were relaxed. The periodic cell has 260 sites and two walls, and is 37 Å long. Its vectors are held at the clean cell's for each place. The defect repeats every 9.6 Å along the wall, one to 89 Å², and every energy is for that area. A uniform background balances its charge, with no correction. Its images make a charged sheet, whose field can attract a wall that is more polarisable than a domain. One wall was put at 7 places, 1.4 Å apart. At each, the defect began on its own site, wherever the switching had carried that, and its diffusion wasn't searched. Deep in a domain the defect lies 11.3 Å or more from either wall. Each time DFT relaxed it, the learned potential PET-MAD then relaxed 11 shaken copies, and DFT tried the lowest other forms that it found, and those from the wall's other places, if any. These walls slide easily, so each was held in place by one weighted sum of the polar shifts about it, with steps that PET-MAD proposed, and the barriers are read from those seven energies, which makes them lower bounds. At the lowest place the wall was then let go. The values in r²SCAN, PBEsol, LDA and HSE06 are single points on the main method's structures, which tend to agree better than separate relaxations would. In one test such points' barriers in the LDA and HSE06 changed by 15 mJ/m² with the cell's length, which is more than this wall's whole barrier, so those aren't given. Our DFT code's energies are on a shifted 2×2×1 k-mesh, at a cutoff of 540 eV (510 in HSE06). Its search for lower electronic states was on for each of those points, which were closed shells, without spin.", "numerical_checks": "For 55 cases in AlN, GaN and ZnO, a cell of 1.5 or 2 times the area, with longer columns, changed 54 bindings by 0.012 eV on average (7% of their mean size, and 0.15 eV at most, though some under 0.04 eV rose by half or more), and one by 0.22 eV, or 46% (GaN's N vacancy with a charge of +3, which took another form in the wider cell). But the barrier through the defect, less the clean wall's, fell in 46 of the 47 that have one, on average by about 100% of its mean size, and in nine enough to change its sign. For three defects in PbTiO₃, at 2.25 times the area, those two changes were 27% and 87%. For six at HfO₂'s Pbca wall, at twice the area, they were 7% and 104%, and for a charged vacancy the second changed sign. At another of HfO₂'s (010) walls three bindings fell by 8 to 38%, most for a charged vacancy that had held the wall partway through a step. So barriers, and such bindings, hold only for the cell that is named. Other walls of fluorites, and the niobates, hadn't been compared so. In 16 cases VASP's bindings on the same structures differed by 4% on average. Three times as many shaken copies changed none of 15 defects in AlN, HfO₂ and PbTiO₃ by over 1 meV, but shakes can miss a lower form altogether. Only fluorites can have had such starts, and the method says if they did. ", "series": ["The head-to-tail 90° wall on (101), in PbTiO₃, on its own relaxed lattice, with a defect at (0.5, 0.5, 0) of the non-polar parent's cell, in a supercell of 260 sites, changing the defect"], "lab_check": "No measured barrier or binding energy was found, nor any directly measured wall energy, so those are unchecked. The check on walls' widths was missed. In the main method PbTiO₃'s 90° wall has a width 2ξ of 3.5 Å, against 10 to 15 Å imaged at room temperature (65 to 77% less), and its energy of 70 mJ/m² is 40% above an estimate from those images (both as quoted in arXiv:cond-mat/0109257). Its 180° wall on SrTiO₃'s lattice goes from −90% to +90% in 1.4 cells, against 2 to 3 (arXiv:2209.01912). BaTiO₃'s 90° wall couldn't be compared, since its unstrained tetragonal phase is unstable at 0 K. PbTiO₃'s c/a is 1.086 in the main method and 1.167 in plain r²SCAN, against 1.064 at room temperature (2 and 10% more; doi:10.1107/S2052520616005114). Fe paired with an oxygen vacancy pins walls more than Nb does, as the hardening of PZT suggests (PMC5458888).", "doubts": ["Some of these results are doubtful; see the notes after them."], "frame": "The wall lies in the xy plane, with the domain A above it and B below, and a step moves it upwards, so that B grows. From the non-polar parent, A's cations are shifted against its anions towards +x, and B's towards −x, and at a 90° wall both towards +z as well. A row is a line of atoms along x.", "meanings": "The binding energy is how far the lowest of the wall's places lies below the defect deep in the domain that it prefers. It's about zero or negative for a defect that repels the wall. The highest climb is the largest rise from any place to a later one as the wall passes, where steps beyond those calculated are taken to have the clean barrier.", "binding_energy_eV": {"r²SCAN+rVV10": 0.132, "r²SCAN": 0.135, "PBEsol": 0.13, "LDA": 0.137, "HSE06": 0.137}, "energy_deep_in_B_less_that_deep_in_A_eV": {"r²SCAN+rVV10": -0.029, "r²SCAN": -0.03, "PBEsol": -0.014, "LDA": 0.027, "HSE06": -0.045}, "clean_wall's_barrier_eV": {"r²SCAN+rVV10": 0.043, "r²SCAN": 0.047, "PBEsol": 0.047}, "highest_climb_to_pass_the_defect_upwards_and_downwards_eV": {"r²SCAN+rVV10": [0.175, 0.204], "r²SCAN": [0.182, 0.212], "PBEsol": [0.177, 0.191]}, "as_the_wall_passes": {"states": ["defect deep in A", "wall 2.8 Å below the proton's anion", "wall 1.5 Å below the proton's anion", "wall 0.2 Å above the proton's anion", "wall 1.3 Å above the proton's anion", "wall 2.8 Å above the proton's anion", "wall 4.1 Å above the proton's anion", "wall 5.6 Å above the proton's anion", "defect deep in B"], "energies_eV": {"r²SCAN+rVV10": [0.0, -0.071, -0.109, -0.161, -0.106, -0.109, -0.065, -0.079, -0.029], "r²SCAN": [0.0, -0.07, -0.11, -0.165, -0.106, -0.112, -0.064, -0.082, -0.03], "PBEsol": [0.0, -0.057, -0.09, -0.144, -0.082, -0.086, -0.037, -0.06, -0.014], "LDA": [0.0, -0.039, -0.137, -0.047, -0.026], "HSE06": [0.0, -0.066, -0.182, -0.126, -0.104, -0.045]}}, "in_r²SCAN+rVV10": {"clean_wall_energy_mJ_per_m2": 69, "single_domain": {"lattice_Å": {"a": 3.875, "c": 4.21}, "change_of_polarisation_as_the_wall_passes_by_Berry_phases_µC_per_cm2": 142.2}, "deep_in_A": {"a proton bound to O": {"distances_to_the_nearest_counter_ions_Å": [0.97, 2.15], "Bader_charge": 0.54}, "furthest_move_of_a_host_atom": "Ti, by 0.36 Å"}, "deep_in_B": {"a proton bound to O": {"distances_to_the_nearest_counter_ions_Å": [0.97, 2.23], "Bader_charge": 0.54}, "furthest_move_of_a_host_atom": "Pb, by 0.23 Å"}, "at_the_lowest_of_the_wall's_places": {"a proton bound to O": {"distances_to_the_nearest_counter_ions_Å": [0.97, 2.04], "Bader_charge": 0.54}, "furthest_move_of_a_host_atom": "Ti, by 0.21 Å"}}, "from_the_last_filled_level_to_the_first_empty_one_on_the_k-mesh_deep_in_A_deep_in_B_and_at_the_lowest_place_eV": {"r²SCAN+rVV10": [2.31, 2.33, 2.36], "HSE06": [3.2, 3.22, 3.25], "with_the_walls_and_no_defect": {"r²SCAN+rVV10": 2.36, "HSE06": 3.27}}, "structure_in_r²SCAN+rVV10": {"about": "The atoms within 3.9 Å of the defect at the lowest of the wall's places, in Å from it.", "atoms": ["H 0.000 0.000 0.000", "O 0.495 -0.001 -0.834", "O 0.541 -0.001 1.970", "Ti 2.144 -0.001 0.899", "Ti -1.142 -0.001 -2.136", "Pb -0.794 2.111 1.046", "Pb -0.794 -2.112 1.046", "O -2.370 -0.001 -0.813", "O 1.934 1.936 0.598", "O 1.934 -1.938 0.598", "O -2.310 -0.001 2.035", "O -0.851 1.930 -2.264", "O -0.852 -1.932 -2.264", "Pb 1.731 2.005 -1.891", "Pb 1.731 -2.007 -1.891", "O 3.336 -0.001 -0.756", "O 0.644 -0.001 -3.589", "Ti -0.526 -0.001 3.671", "Ti -3.625 -0.001 0.846"]}, "notes_on_the_results": {"doubts": ["The potential steps by 0.14 V at the wall, and the periodic cell distorts that, which can move this charged defect's energies by about 0.07 eV."]}, "run_times": ["r²SCAN+rVV10 relaxation of the unit cell in our DFT code, with starts or steps proposed by the learned potential PET-MAD, and its Berry phases (5 atoms): 31 s on 8 vCPUs (AMD EPYC).", "r²SCAN+rVV10 relaxations and elastic bands of a clean wall in our DFT code, with starts or steps proposed by the learned potential PET-MAD (65 atoms): 1,743 s on 8 vCPUs (AMD EPYC).", "r²SCAN+rVV10 single points in our DFT code, with a search for lower electronic states (65 atoms): 338 s on 8 vCPUs (AMD EPYC).", "r²SCAN+rVV10 relaxations of the clean wall in the defect's cell, in our DFT code, with starts or steps proposed by the learned potential PET-MAD (260 atoms): 1,475 s on 32 vCPUs (AMD EPYC).", "r²SCAN+rVV10 relaxations of the defect with the wall at one place, in our DFT code, with starts or steps proposed by the learned potential PET-MAD, 10 runs (261 atoms): 545 to 2,832 s each on 16 vCPUs (AMD EPYC).", "r²SCAN+rVV10 relaxations in our DFT code, where the defect's forms at the wall's places differed, from each other's (261 atoms): 8,840 s on 16 vCPUs (AMD EPYC).", "r²SCAN+rVV10 single points in our DFT code, with a search for lower electronic states, 2 runs (260 to 261 atoms): 1,454 to 4,663 s each on 16 vCPUs (AMD EPYC).", "r²SCAN single points in our DFT code, with a search for lower electronic states, 2 runs (260 to 261 atoms): 1,357 to 4,719 s each on 16 vCPUs (AMD EPYC).", "PBEsol single points in our DFT code, with a search for lower electronic states, 2 runs (260 to 261 atoms): 357 to 1,168 s each on 16 vCPUs (AMD EPYC).", "LDA single points in our DFT code, with a search for lower electronic states, 2 runs (260 to 261 atoms): 306 to 1,125 s each on 16 vCPUs (AMD EPYC).", "HSE06 single points in our DFT code, with a search for lower electronic states, 2 runs (260 to 261 atoms): 188 to 340 s each on one H200."]}